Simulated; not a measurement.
{"formula": "AlVO4", "space_group": "P-1", "property": "point defect", "of": {"defect": "Mo on V's site", "site": ["V", "2i", 0.4831, 0.1997, 0.3751]}, "method": {"name": "DD-RSH-CAM supercell at one k-point, with the atoms held where r²SCAN left them after a search in PBEsol, and corrected for its size", "program": "VASP 6.6.1, with our DFT code for the band gap and the permittivities, and pydefect 0.10.1 for the correction", "known_error": "Seventeen donors' levels were 0.19 eV from measured ones on average, but the six deeper than 0.1 eV were 0.4 off and the worst 1.7."}, "notes": ["VASP then ran DD-RSH-CAM on three of the defect's structures and on the perfect cell, with the atoms held. Those are the states that were stable in r²SCAN or might become so, and the hybrid hasn't tested any other charge. The valence-band top is the perfect cell's highest level, moved by r²SCAN's step from its k-point to the true top, and the gap of 6.6 eV is DD-RSH-CAM's by our DFT code. DD-RSH-CAM's share of exact exchange falls from 100% at short range to 28% at long range, which is the inverse of the crystal's electronic permittivity, and is half way between at 0.3 Å. Where a band edge is made of d levels whose shell isn't full, DD-RSH-CAM's gap can be far too wide: by 1 to 3 eV in the monoxides from MnO to NiO (Liu et al., 2020, J. Phys.: Condens. Matter 32, 015502). In our tests it is 0.7 eV too wide in TiO₂, whose shell is empty, and in LiCoO₂, whose cobalt has no moment, it is 6.5 eV where HSE06 gives 4.2.", "Only the nearest neighbours are listed, so longer bonds may be left out.", "The remaining notes are on the crystal's structure and ground state.", "In our tests on thirteen oxides of pentavalent V, the gap in r²SCAN was from 13% narrower than the measured one to 30% wider, and more often wider."], "caution": "Some of these results are doubtful; see the notes after them.", "values": {"host_band_gap_eV": 6.61, "stable_charges": [1, 0], "further_charges_may_be_stable": true, "transition_levels": [{"charges": "+1/0", "above_valence_band_eV": 4.46, "below_conduction_band_eV": 2.15}]}, "structure": {"cell": {"a": 6.523, "b": 7.744, "c": 9.12, "alpha": 96.21, "beta": 107.21, "gamma": 101.43}, "sites": [["Al", "2i", 0.0372, 0.1926, 0.4924], ["Al", "2i", 0.2509, 0.8003, 0.0918], ["Al", "2i", 0.4609, 0.383, 0.7101], ["V", "2i", 0.0029, 0.4963, 0.7552], ["V", "2i", 0.196, 0.1002, 0.8438], ["V", "2i", 0.4831, 0.1997, 0.3751], ["O", "2i", 0.0426, 0.2007, 0.9255], ["O", "2i", 0.0492, 0.0233, 0.6427], ["O", "2i", 0.0492, 0.349, 0.3522], ["O", "2i", 0.1553, 0.3684, 0.6741], ["O", "2i", 0.1594, 0.5976, 0.9319], ["O", "2i", 0.2486, 0.6353, 0.2365], ["O", "2i", 0.2529, 0.7972, 0.5326], ["O", "2i", 0.2577, 0.935, 0.9342], ["O", "2i", 0.3546, 0.2267, 0.5239], ["O", "2i", 0.3582, 0.0093, 0.246], ["O", "2i", 0.4562, 0.2427, 0.8612], ["O", "2i", 0.4778, 0.3818, 0.2852]], "relaxed_in": "r²SCAN", "starting_structure": "a calculated one from the Materials Project"}, "ground_state": {"method": "r²SCAN", "program": "our DFT code", "energy_above_hull_meV_per_atom": 0, "magnetic_order": "none"}, "notes_on_the_results": {"notes": ["Charges from +1 to −1 were calculated, in a supercell of 108 atoms whose images lie 10.7 Å apart. There, at one mean-value k-point, away from Γ, VASP relaxed ten defect structures with PBEsol, and then, with r²SCAN, the best at each charge that the defect held. A relaxation stops, often at its first step in the second functional, once it is predicted to gain under 4 meV more in the first or 8 meV in the second, and that gain is counted. One that runs out of steps may have up to 50 meV left. The size correction (after Kumagai and Oba) uses a static permittivity of 7.8 to 9.4 by axis. Of three sites it is on the one that is lowest at a charge of +1, by 0.03 and 0.12 eV in PBEsol. Its other charges were started only there, and on another site its levels may differ.", "As the Fermi level rises through the gap, the defect's charge goes from +1 to 0. (+1/0) lies 4.46 eV above the valence-band top and 2.15 eV below the conduction-band bottom. No negative state was found to be stable in the gap (but no starting structure put a second electron into the first one's distortion).", "Counting from the valence-band top, the study from r²SCAN's energies, in HSE06's gap of 4.7 eV, has (+1/0) at 3.27 eV. That puts (+1/0) 1.44 eV below HSE06's conduction-band bottom. That study's energy at a charge of 0 isn't plain r²SCAN's, whose self-interaction tends to spread a carrier. The trapped electron's energy is taken from its orbital, as calculated in the same structure without that carrier. Not all of that study's levels are settled.", "At a charge of +1, it has 4 O at 1.72 to 1.83 Å, where V had 4 O at 1.67 to 1.81 Å. At a charge of 0, with one unpaired electron and 84% of the atoms' spin on one Mo, it has 4 O at 1.77 to 1.91 Å, where V had 4 O at 1.67 to 1.81 Å.", "At a charge of 0, DD-RSH-CAM leaves a force of 0.8 eV/Å, net of any in the perfect cell, on an atom, so that state might gain up to some tenths of an eV by relaxing. With self-interaction taken out, the study in r²SCAN traps an electron 1.44 eV from the conduction-band bottom, at a charge of 0. Methods can differ by half an eV or more on such a carrier, even on one structure.", "Where Mo has a partly filled d or f shell, its levels are less sure, since its structures and spins are r²SCAN's, and a hybrid too can misplace such a shell. At a charge of −1 the extra electrons spread widely from each of the search's usual starting structures that settled in PBEsol, whose conduction band lies too low. A DX centre isn't ruled out."]}, "run_times": {"this_property": ["Our DFT code, r²SCAN DFPT permittivity and Born charges with their ground state (36 atoms, 24 k-points, further k-points of its own for the field's response): 23 s on 16 vCPUs (AMD EPYC).", "Our DFT code, RPA@r²SCAN dielectric matrix at one q-point with its ground state (36 atoms, 2 k-points, 1,771 empty bands, 150 eV screening cutoff): 56 s on 16 vCPUs (AMD EPYC).", "Our DFT code, DD-RSH-CAM single point (36 atoms, 12 k-points): 2.7 min on 16 vCPUs (AMD EPYC).", "Our DFT code, DD-RSH-CAM's screened stand-in single point with band energies (36 atoms, 12 k-points, bands at 4 k-points): 4.1 min on 16 vCPUs (AMD EPYC).", "Our DFT code, r²SCAN single point (36 atoms, 24 k-points): 8 s on 16 vCPUs (AMD EPYC).", "Our DFT code, HSE06 single point with band energies (36 atoms, 12 k-points, bands at 4 k-points): 3.2 min on 16 vCPUs (AMD EPYC).", "Our DFT code, r²SCAN single point with band energies (36 atoms, 60 k-points, bands at 4 k-points): 13 s on 16 vCPUs (AMD EPYC).", "Our DFT code, r²SCAN DFPT Γ-point phonons, permittivity and Born charges with their ground state (36 atoms, 24 k-points, further k-points of its own for the field's response): 1.7 min on 16 vCPUs (AMD EPYC).", "pydefect, finite-size charge corrections, 18 runs: 2 to 3 s each on 4 vCPUs, summing to 40 s.", "Its runs, timed or not, include those on the perfect crystal, and the semilocal search for the defect's structures."]}}